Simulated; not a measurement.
{"formula": "Ti8ON7", "space_group": "Fm-3m", "property": "dilute substitutional solute", "of": {"solute": "Cu"}, "method": {"name": "r²SCAN supercell, relaxed in a fixed cell and corrected for its strain", "program": "dft", "known_error": "In pure non-magnetic metals, plain r²SCAN missed 22 measured heats of solution by 0.13 eV on average and up to 0.5, 32 changes of volume by 0.6 Å³ and up to 3.8, with transition metals' the worst, and 18 bindings with a vacancy by 0.07 eV and up to 0.2, and all three heats at saturation were 0.3 to 0.7 eV too high; no compound was checked."}, "notes": ["One atom of Cu took the place of one of Ti or N or O in a supercell of 96 atoms that repeats every 10.4 Å, and the atoms were relaxed in the fixed cell. Each of five unlike sites was calculated.", "No site between the atoms was calculated. Each relaxation kept its starting symmetry, so a lower form with less would have been missed. Zero-point motion and the entropy of vibrations are left out.", "An element's sites are numbered in the order in which the structure lists them."], "values": {"replaces": "Ti", "site": ["Ti", "24e", 0.2612, 0, 0], "heat_of_solution_from_its_element_eV": 3.16, "chemical_potential_of_the_replaced_atom_for_that_heat_from_its_element_eV": -1.0, "heat_of_solution_at_saturation_eV": 3.16, "change_of_volume_Å3_per_solute_atom": -0.3}, "structure": {"cell": {"a": 8.483}, "sites": [["Ti", "8c", 0.25, 0.25, 0.25], ["Ti", "24e", 0.2612, 0, 0], ["O", "4a", 0, 0, 0], ["N", "4b", 0.5, 0.5, 0.5], ["N", "24d", 0, 0.25, 0.25]], "relaxed_in": "r²SCAN", "starting_structure": "an ordered model of a disordered alloy, made by putting other elements into a structure from the Materials Project or the Crystallography Open Database and relaxing it with the learned potential PET-OMat"}, "ground_state": {"method": "r²SCAN", "program": "dft", "energy_above_hull_meV_per_atom": 2, "magnetic_order": "none"}, "notes_on_the_results": {"notes": ["Its heat of solution on Ti2 is 3.16 eV, counted from fcc Cu (space group Fm-3m). That is for the growth of the host that favours the solute most, with a chemical potential, counted from the element at 0 K, of −1.00 eV for Ti, in equilibrium with solid TiN from the Materials Project and solid Ti₂O₃ from the Materials Project. It would be 3.47 eV on Ti1, 3.54 eV on N2, 3.70 eV on O and 4.58 eV on N1, in the growth that favours each. So those differences aren't site preferences. In a growth in which the host is poorest in Ti, the Cu prefers the site of Ti2 to that of N2 by 0.42 eV. In a growth in which the host is poorest in N, the Cu prefers the site of Ti2 to that of N2 by 0.34 eV. In a growth in which the host is poorest in O, the Cu prefers the site of Ti2 to that of N2 by 0.34 eV. None of the compounds of Cu that were calculated would form first in that growth, so the heat at saturation is the same. The higher that is, the less dissolves.", "Relaxing moves the nearest atoms: 5 N by 0.06 Å outwards on average; 1 O by 0.12 Å outwards. By the cell's stress and the host's bulk modulus, each atom of Cu would shrink the crystal by 0.3 Å³, or 3% of a mean atom's volume. The Cu has next to no moment."]}, "run_times": {"this_property": ["Choice of a supercell: 2 s on 16 vCPUs (AMD EPYC).", "r²SCAN single point, 3 runs (16 atoms, 1,080 k-points): 71 to 91 s each on 4 vCPUs (AMD EPYC), summing to 4.1 min.", "r²SCAN single point, 10 runs (96 atoms): from 75 s (3×3×3 k-mesh, spin-polarised) to 7.2 min (180 k-points) on 16 vCPUs (AMD EPYC), summing to 31 min.", "r²SCAN relaxation in a fixed cell, 10 runs (96 atoms, 3×3×3 k-mesh): from 43 s (4 steps) to 3.7 min (6 steps) on 16 vCPUs (AMD EPYC), summing to 16 min.", "Together these used 13 vCPU-hours.", "Its runs, timed or not, include those on the perfect crystal, but not any shared ones behind its elements' energies and its competing phases."]}}